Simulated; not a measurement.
{"formula": "La3Mo4O16F", "space_group": "P-1", "property": "point defect", "of": {"defect": "F vacancy"}, "method": {"name": "DD-RSH-CAM supercell at one k-point, with the atoms held where r²SCAN left them after a search in PBEsol, and corrected for its size", "program": "VASP 6.6.1, with our DFT code for the band gap and the permittivities, and pydefect 0.10.1 for the correction", "known_error": "Seven anion vacancies' levels were 0.2 eV from measured ones on average."}, "notes": ["Charges from +1 to −1 were calculated, in a supercell of 96 atoms whose images lie 9.4 Å apart. There, at one mean-value k-point, away from Γ, VASP relaxed five defect structures with PBEsol, and then, with r²SCAN, the best at each charge that the defect held. A relaxation stops, often at its first step in the second functional, once it is predicted to gain under 4 meV more in the first or 8 meV in the second, and that gain is counted. One that runs out of steps may have up to 50 meV left. The size correction (after Kumagai and Oba) uses a static permittivity of 11.8 to 14.1 by axis.", "VASP then ran DD-RSH-CAM on three of the defect's structures and on the perfect cell, with the atoms held. Those are the states that were stable in r²SCAN or might become so, and the hybrid hasn't tested any other charge. The valence-band top is the perfect cell's highest level, moved by r²SCAN's step from its k-point to the true top, and the gap of 6.8 eV is DD-RSH-CAM's by our DFT code. DD-RSH-CAM's share of exact exchange falls from 100% at short range to 27% at long range, which is the inverse of the crystal's electronic permittivity, and is half way between at 0.4 Å. Where a band edge is made of d levels whose shell isn't full, DD-RSH-CAM's gap can be far too wide: by 1 to 3 eV in the monoxides from MnO to NiO (Liu et al., 2020, J. Phys.: Condens. Matter 32, 015502). In our tests it is 0.7 eV too wide in TiO₂, whose shell is empty, and in LiCoO₂, whose cobalt has no moment, it is 6.5 eV where HSE06 gives 4.2.", "The remaining notes are on the crystal's structure and ground state.", "In a wide-gap oxide of Ti, V, Nb, Ta, Mo or W, the gap in r²SCAN is typically 0 to 15% below the measured edge of absorption, by our tests."], "caution": "Some of these results are doubtful; see the notes after them.", "values": {"stable_charges": null, "transition_levels": null}, "structure": {"cell": {"a": 7.255, "b": 7.461, "c": 14.74, "alpha": 102.36, "beta": 101.33, "gamma": 100.24}, "sites": [["La", "2i", 0.1085, 0.1643, 0.2389], ["La", "2i", 0.2162, 0.7206, 0.3774], ["La", "2i", 0.2797, 0.6555, 0.1052], ["Mo", "2i", 0.1603, 0.4255, 0.8309], ["Mo", "2i", 0.2286, 0.2598, 0.4883], ["Mo", "2i", 0.3089, 0.0918, 0.015], ["Mo", "2i", 0.4003, 0.9246, 0.6715], ["O", "2i", 0.0291, 0.7859, 0.2139], ["O", "2i", 0.0697, 0.2275, 0.5616], ["O", "2i", 0.0915, 0.5448, 0.9321], ["O", "2i", 0.1249, 0.543, 0.7412], ["O", "2i", 0.1429, 0.9613, 0.9081], ["O", "2i", 0.164, 0.4168, 0.4186], ["O", "2i", 0.191, 0.9176, 0.7151], ["O", "2i", 0.2086, 0.0572, 0.3921], ["O", "2i", 0.24, 0.3051, 0.0436], ["O", "2i", 0.2631, 0.9957, 0.1141], ["O", "2i", 0.3346, 0.8928, 0.5466], ["O", "2i", 0.3951, 0.388, 0.8611], ["O", "2i", 0.4349, 0.8498, 0.2765], ["O", "2i", 0.4505, 0.8272, 0.0001], ["O", "2i", 0.4635, 0.3375, 0.5595], ["O", "2i", 0.4752, 0.2444, 0.3], ["F", "2i", 0.2317, 0.4854, 0.2309]], "relaxed_in": "r²SCAN", "starting_structure": "a calculated one from the Materials Project"}, "ground_state": {"method": "r²SCAN", "program": "our DFT code", "energy_above_hull_meV_per_atom": 8, "magnetic_order": "none"}, "notes_on_the_results": {"notes": ["Its levels in DD-RSH-CAM aren't settled, since not every run finished soundly.", "Counting from the valence-band top, the study from r²SCAN's energies, in HSE06's gap of 5.1 eV, has (+1/0) at 4.20 eV. That puts (+1/0) 0.89 eV below HSE06's conduction-band bottom.", "These further numbers aren't settled. By DD-RSH-CAM's own states, at +1 and 0, (+1/0) lies 1.74 eV below the conduction-band bottom."]}, "run_times": {"this_property": ["Our DFT code, r²SCAN DFPT permittivity and Born charges with their ground state (48 atoms, 18 k-points, further k-points of its own for the field's response): 61 s on 16 vCPUs (AMD EPYC).", "Our DFT code, RPA@r²SCAN dielectric matrix at one q-point with its ground state (48 atoms, 2 k-points, 3,103 empty bands, 100 eV screening cutoff): 6.6 min on 16 vCPUs (AMD EPYC).", "Our DFT code, DD-RSH-CAM single point (48 atoms, 8 k-points): 4.2 min on 32 vCPUs (AMD EPYC).", "Our DFT code, DD-RSH-CAM's screened stand-in single point with band energies (48 atoms, 8 k-points, bands at 5 k-points): 8.0 min on 32 vCPUs (AMD EPYC).", "Our DFT code, r²SCAN single point (48 atoms, 18 k-points): 17 s on 16 vCPUs (AMD EPYC).", "Our DFT code, HSE06 single point with band energies (48 atoms, 8 k-points, bands at 5 k-points): 8.1 min on 32 vCPUs (AMD EPYC).", "Our DFT code, r²SCAN single point with band energies (48 atoms, 32 k-points, bands at 4 k-points): 11 s on 16 vCPUs (AMD EPYC).", "Our DFT code, r²SCAN DFPT Γ-point phonons, permittivity and Born charges with their ground state (48 atoms, 18 k-points, further k-points of its own for the field's response): 5.0 min on 16 vCPUs (AMD EPYC).", "pydefect, finite-size charge corrections, 6 runs: 2 to 4 s each on 4 vCPUs, summing to 18 s.", "Its runs, timed or not, include those on the perfect crystal, and the semilocal search for the defect's structures."]}}